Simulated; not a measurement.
{"formula": "NpO(SO4)", "space_group": "C2/c", "property": "band gap", "method": {"name": "HSE06, without phonons or spin–orbit coupling", "program": "dft", "known_error": "We have no test on such magnets, and in our tests on four magnetic dioxides of actinides HSE06 missed the measured gap by 0.3 eV on average."}, "notes": ["The least direct gap is taken within one spin.", "Spin–orbit coupling, which is left out, splits a partly filled f shell, and may change this gap markedly.", "Coordinates of k are in the reciprocal axes of the conventional cell.", "The remaining notes are on the crystal's structure and ground state.", "A partly filled 5f shell has several states in r²SCAN, and a calculation can end in one that is up to 0.1 eV per atom above the lowest, with another gap and another ranking of the magnetic orders.", "The ground state's moments on neptunium are the spins alone, without the orbital moments that spin–orbit coupling brings. The real moments on neptunium, and their order, may be quite different, or they may vanish.", "r²SCAN puts the filled 5f levels of neptunium too high and the empty ones too low, so the real gap may be much wider than r²SCAN's, as it was by 1.5 to 2 eV in our tests of three dioxides.", "r²SCAN can choose the wrong magnetic order, or give one to a crystal that really has none."], "caution": "The crystal's structure or ground state is in some doubt; see the notes after the results.", "structure": {"cell": {"a": 8.174, "b": 7.898, "c": 8.003, "beta": 119.94}, "sites": [["Np", "4a", 0, 0, 0], ["S", "4e", 0, 0.3875, 0.25], ["O", "4e", 0, 0.9305, 0.25], ["O", "8f", -0.0041, 0.2804, 0.096], ["O", "8f", 0.1688, 0.496, 0.333]], "relaxed_in": "r²SCAN", "starting_structure": "a guess, made by putting other elements into another crystal's structure, and relaxing or resizing it with learned potentials"}, "values": {"band_gap_eV": 2.9, "gap_type": "indirect, but nearly direct", "valence_top_at": "zone-boundary point k = (0, 1, 0)", "conduction_bottom_at": "zone-boundary point k = (0.5, 0.5, 0)", "least_direct_gap_eV": 2.92, "least_direct_gap_at": "zone-boundary point k = (0.5, 0.5, 0)", "band_gap_with_spin_orbit_eV": null}, "ground_state": {"method": "r²SCAN", "program": "dft", "energy_above_hull_meV_per_atom": 0, "band_gap_eV": 0.99, "band_gap_with_spin_orbit_eV": 0.86, "magnetic_order": "ferromagnetic", "kind_of_order_is_decided_in_this_method": false}, "notes_on_the_results": {"notes": ["Both edges belong to the majority spin.", "HSE06 with spin–orbit coupling isn't set up here for magnets. The change that the coupling makes in r²SCAN would leave a gap of 2.77 eV, but what it does to this partly filled shell there needn't hold in HSE06.", "The remaining notes are on the crystal's structure and ground state.", "Learned potentials relaxed some other structures of this formula and put them higher, and DFT didn't calculate them, so one may still be lower.", "The magnetic order is undecided, since the lowest states are too close to rank with confidence.", "The gap depends on the order: in r²SCAN and on the same k-points, another state, with opposed spins and no net moment, has a gap that is 0.05 eV wider."]}, "run_times": {"this_property": ["HSE06 single point with band energies, 3 runs (14 atoms, 32 k-points, spin-polarised): from 6.0 min (bands at 5 k-points) to 14 min (bands at 1 k-point) on 16 vCPUs (Intel Xeon), summing to 28 min.", "PBEsol+U single point, 2 runs (14 atoms, 12 k-points, spin-polarised): 15 to 57 s each on 4 vCPUs (Intel Xeon).", "PBEsol+U search for the lowest filling of the orbitals (14 atoms, 12 k-points, spin-polarised, light settings): 2.2 min on 4 vCPUs (Intel Xeon).", "Together these used 7.8 vCPU-hours."]}}